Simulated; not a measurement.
{"formula": "OsOBr2", "space_group": "Immm", "property": "orbital make-up of the electronic states", "method": {"name": "r²SCAN+rVV10, with Löwdin's projections of the states", "program": "our DFT code", "known_error": "In our tests on 61 crystals, our DFT code and VASP agreed within 0.05 eV on a centre and 1 point on a share nine times in ten, but another choice of orbitals often changes a share by 10 to 60% of itself, and typically moves a centre by 0.1 eV, or by 0.3 for an early metal's d and 0.7 for a metal's p."}, "notes": ["Our DFT code projects the states on free atoms' orbitals, made orthogonal by Löwdin's method, and our own script averages over energy, so counts and shares are approximate.", "The values leave out spin–orbit coupling.", "The remaining notes are on the crystal's structure and ground state.", "Without a U, the gap in r²SCAN+rVV10 of a compound with moments on an open d shell can be several times too narrow.", "r²SCAN+rVV10 can choose the wrong magnetic order, or give one to a crystal that really has none."], "caution": "The crystal's structure or ground state is in some doubt; see the notes after the results.", "structure": {"cell": {"a": 3.701, "b": 3.767, "c": 11.911}, "sites": [["Os", "2a", 0, 0, 0], ["O", "2b", 0, 0.5, 0.5], ["Br", "4j", 0.5, 0, 0.3577]], "relaxed_in": "r²SCAN+rVV10", "starting_structure": "a calculated one from the Open Quantum Materials Database"}, "values": {"filled_shells": null, "shares_of_the_band_edges_percent": null}, "ground_state": {"method": "r²SCAN+rVV10", "program": "our DFT code", "energy_above_hull_meV_per_atom": 0, "magnetic_order": "antiferromagnetic"}, "notes_on_the_results": {"notes": ["A run for this analysis departs from the ground state's: the gap between the same k-points is 0.70 eV in place of 0.49. So one of the two isn't converged, or they are in different states. For that reason its figures, which follow, don't count as the crystal's values. Filled states per atom, of the shells that this analysis covers, with their centre, and in brackets their mean energies around the 10% and the 90% mark: Os 5d, 6.1 electrons at −3.50 eV (−6.91 to −0.63); O 2p, 4.8 electrons at −5.45 eV (−8.39 to −2.00); Br 4p, 5.2 electrons at −3.96 eV (−6.21 to −1.85). Energies are from the valence-band top, and states are counted down to −12 eV. A shell may have gaps between its marks, and a little weight in a distant band can pull either one far out.", "A run for this analysis departs from the ground state's: the gap between the same k-points is 0.70 eV in place of 0.49. So one of the two isn't converged, or they are in different states. For that reason its figures, which follow, don't count as the crystal's values. States within 0.3 eV of the valence-band top: 58% Os 5d, 27% O 2p and 13% Br 4p. The highest filled state itself is 58% Os 5d, 28% O 2p, 11% Br 4p and 3% in other orbitals. States within 0.3 eV of the conduction-band bottom: 64% Os 5d, 28% O 2p, 6% Br 4p and 3% in other orbitals. The lowest empty state itself is 66% Os 5d, 31% O 2p and 1% Br 4p. The analysis covers only Os 5d, O 2p and Br 4p, so any other shell, such as the s of Os, counts among the other orbitals, however large its part.", "The remaining notes are on the crystal's structure and ground state.", "The ground state leaves out spin–orbit coupling, which is strong on Os, and can change or remove the moments, and with them the order and any gap.", "By the formula's charges, its Os has four 5d electrons, and in an octahedron spin–orbit coupling usually leaves such an ion with no moment (J = 0). So the real crystal may well have no moments on Os, and no order of them. In our tests K₂OsBr₆ and Ba₂YIrO₆ kept their moments even with the coupling, though both are really non-magnetic (Warzanowski et al., doi:10.1103/PhysRevB.108.125120, 2023; and Hammerath et al., arXiv:1707.06027, 2017)."]}, "run_times": {"this_property": ["Our DFT code, r²SCAN+rVV10 single point with density of states, 2 runs (8 atoms, 2,048-point k-mesh for the density of states, spin-polarised): 21 s (256 k-points) and 76 s (864 k-points) on 16 vCPUs."]}}